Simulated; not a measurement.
{"formula": "Ag4SnP10", "space_group": "R3m", "property": "lattice thermal conductivity", "of": {"temperature_K": 300}, "method": {"name": "the phonons' Boltzmann equation with three-phonon, four-phonon and isotope scattering but none by electrons, and wave-like tunnelling between branches, on forces from r²SCAN", "program": "The DFT code, phono3py 4.13 and FourPhonon 1.3, with our own scripts for the force constants", "known_error": "In our test of r²SCAN near 300 K on 44 crystals that are bonded in three dimensions, it lay typically 13% above single crystals' measured values and 50% above polycrystals', and one in ten was off by a factor of 2. None of those was a metal or a magnet, or held hydrogen."}, "notes": ["The crystal is taken as perfectly ordered, and any mixing of its elements on one kind of site, as in a solid solution, would usually lower the conductivity, and greatly if their masses differ widely.", "The conductivity is a mean over directions, for the perfect lattice as it is at 0 K, whether or not that survives to this temperature.", "The force constants were fitted to the forces in 92 randomly displaced supercells, without the long-range forces of Born charges, which need a gap.", "In r²SCAN the crystal has no gap, or one of under 0.1 eV. Heat that electrons carry, which is most of a good metal's, is left out, and so is their scattering of phonons. In our test, InAs, InSb and black phosphorus, whose calculated gaps are under 0.1 eV, came within 13% of their measured conductivities. Cu, TiC and θ-TaN came within 15% of the lattice's part in published calculations that have that scattering, but W was 4 times as high. Al was about 2 to 3.5 times as high as published even without it. TiN, HfN, TaC and NbC, which were checked for their high values, were 4 to 9 times as high as published lattice parts.", "The strongest bonds set the cubic forces' share, which says little of a loosely held atom.", "The carriers' medians are weighted by the heat that each mode carries, and that of the free path needn't be the product of the other two. These medians follow whichever modes still carry the heat, so more scattering can raise them.", "Branches are counted from the lowest at each wavevector.", "The phonons' mesh has 441 wavevectors, and a listed mode's share of the heat is that of all its equivalent wavevectors together. The modes nearest Γ also stand for the longer waves that the mesh misses, so their shares, and those of the lowest frequencies, depend on the mesh.", "Tunnelling between branches is in the conductivity, and is left out of the shares of the heat and of the medians.", "An element's sites are numbered in the order in which the structure lists them.", "The heat capacity and the diffusivity too are the vibrations' alone.", "The supercells' electrons are smeared by 0.2 eV, which weakens any anomaly that comes from the Fermi surface.", "Wavevectors q are in the reciprocal axes of the conventional cell.", "The values leave out spin–orbit coupling."], "structure": {"cell": {"a": 7.491, "c": 18.731}, "sites": [["Ag", "3a", 0, 0, 0], ["Ag", "9b", 0.1359, 0.8641, 0.463], ["Sn", "3a", 0, 0, 0.5859], ["P", "3a", 0, 0, 0.1308], ["P", "9b", 0.1544, 0.8456, 0.329], ["P", "9b", 0.1745, 0.8255, 0.8341], ["P", "9b", 0.1746, 0.8254, 0.9504]], "relaxed_in": "r²SCAN", "starting_structure": "a calculated one, made by putting other elements into a structure from the Materials Project or the Crystallography Open Database and relaxing it with the learned potential PET-OMat"}, "values": {"conductivity_W_per_m_K": 2.4, "conductivity_by_axis_W_per_m_K": {"a": 2.2, "b": 2.2, "c": 2.9}, "isotopically_pure_conductivity_W_per_m_K": 2.4, "conductivity_in_100_nm_grains_W_per_m_K": 1.5, "conductivity_by_axis_within_one_100_nm_grain_W_per_m_K": {"a": 1.4, "b": 1.4, "c": 1.6}, "frequency_below_which_heat_is_carried_in_100_nm_grains_cm-1": {"50%": 46, "90%": 144}, "percent_of_heat_by_the_lowest_three_branches_in_100_nm_grains": 59, "lattice_thermal_diffusivity_mm2_per_s": 1.4, "isochoric_heat_capacity_MJ_per_m3_K": 1.79, "heat_carriers": {"median_free_path_nm": 53, "median_speed_km_per_s": 2.3, "median_lifetime_ps": 17, "percent_of_heat_capacity_that_carries_half_the_heat": 0.37}, "frequency_below_which_heat_is_carried_cm-1": {"50%": 35, "90%": 133}, "percent_of_heat_by_frequency_cm-1": {"0 to 20": 18, "20 to 40": 43, "40 to 60": 13, "60 to 80": 3, "80 to 100": 4, "100 to 120": 3, "120 to 140": 8, "140 to 160": 3, "over 160": 4}, "percent_of_heat_by_branch": {"1": 34, "2": 29, "3": 12, "4": 0, "5": 1, "6": 1, "7 to 45": 23}, "modes_that_carry_the_most_heat": [{"branch": 2, "at": "q = (1/7, 0, 0)", "equivalent_wavevectors": 6, "frequency_cm-1": 20, "speed_km_per_s": 2.7, "lifetime_ps": 69, "percent_of_heat": 7.7}, {"branch": 1, "at": "q = (1/7, 0, 0)", "equivalent_wavevectors": 6, "frequency_cm-1": 18, "speed_km_per_s": 2.5, "lifetime_ps": 72, "percent_of_heat": 7.1}, {"branch": 1, "at": "q = (0, 0, 1/3)", "equivalent_wavevectors": 2, "frequency_cm-1": 15, "speed_km_per_s": 2.4, "lifetime_ps": 220, "percent_of_heat": 5.5}, {"branch": 2, "at": "q = (0, 0, 1/3)", "equivalent_wavevectors": 2, "frequency_cm-1": 15, "speed_km_per_s": 2.4, "lifetime_ps": 220, "percent_of_heat": 5.5}, {"branch": 3, "at": "q = (1/7, 0, 0)", "equivalent_wavevectors": 6, "frequency_cm-1": 36, "speed_km_per_s": 4.4, "lifetime_ps": 15, "percent_of_heat": 4.6}, {"branch": 1, "at": "q = (1/7, 0, 1/3)", "equivalent_wavevectors": 6, "frequency_cm-1": 21, "speed_km_per_s": 2.1, "lifetime_ps": 81, "percent_of_heat": 4.5}, {"branch": 2, "at": "q = (1/7, 0, 1/3)", "equivalent_wavevectors": 6, "frequency_cm-1": 29, "speed_km_per_s": 3.1, "lifetime_ps": 31, "percent_of_heat": 3.8}, {"branch": 1, "at": "q = (0, 1/7, 1/3)", "equivalent_wavevectors": 6, "frequency_cm-1": 28, "speed_km_per_s": 2.6, "lifetime_ps": 42, "percent_of_heat": 3.6}], "heat_capacity_weighted_anharmonic_linewidth_percent_of_frequency": 1.9, "cubic_forces_at_classical_thermal_displacements_percent_of_harmonic": 17, "four_phonon_percent_of_heat_carrying_phonons_scattering": 13, "tunnelling_percent_of_conductivity": 6}, "ground_state": {"method": "r²SCAN", "program": "dft", "energy_above_hull_meV_per_atom": 5, "magnetic_order": "none"}, "notes_on_the_results": {"notes": ["The conductivity would be 18% higher without four-phonon scattering, and unchanged in the relaxation-time approximation.", "Our own correction for the longest sound waves, which phono3py's mesh samples poorly, gives 18% of the conductivity.", "The grains' walls are taken to scatter every phonon. The conductivity in grains includes 0.12 W/(m K) of tunnelling, which was calculated again with the walls' scattering added to the modes' widths. The values by axis within one grain include tunnelling.", "Tunnelling isn't calculated again for the mean values without four-phonon scattering and with one isotope of each element, but is held at 0.14 W/(m K).", "By the fitted force constants, the lowest optical mode at Γ is 67 cm⁻¹, moving the atoms mostly perpendicular to c, with 81% of its kinetic energy on Ag (81% on Ag2) and 19% on P (11% on P3); and the lowest mode of the waves that double the cell, at q = (0, 0, 3/2), is 45 cm⁻¹, moving the atoms mostly perpendicular to c, with 58% of its kinetic energy on Ag (51% on Ag2), 24% on P and 18% on Sn. A mode can be low because its atoms are heavy, so these shares needn't show which atom is held most loosely.", "A separate calculation of its harmonic spectrum, by frozen waves, found no imaginary mode at its own wavevectors."]}, "run_times": {"this_property": ["Drawing of randomly displaced supercells: 1 s on 4 vCPUs (AMD EPYC).", "r²SCAN single point, 96 runs: from 13 s (45 atoms, 24 k-points) to 70 s (75 atoms, 36 k-points) on 16 vCPUs, summing to 49 min.", "phono3py and FourPhonon, phonon Boltzmann transport with three-phonon scattering and randomly sampled four-phonon processes, after a fit of force constants to given forces (15 atoms, 441 three-phonon q-points): 5.1 min on 16 vCPUs (AMD EPYC).", "Together these used 15 vCPU-hours."]}}